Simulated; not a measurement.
{"formula": "Sr3Ni", "space_group": "Cmcm", "property": "one free layer's structure and bands, and the energy to peel it off the crystal", "method": {"name": "r²SCAN+rVV10", "program": "dft", "known_error": "Layers with moments or a Hubbard U are all but untested against measurement, and in our tests of r²SCAN+rVV10 on others its exfoliation energies lay within the wide scatter of measurements for three crystals and 35% under the one measurement for a fourth, and of gapless layers only graphene has been compared, whose work function it put 0.3 eV too low."}, "notes": ["The layer's values leave out spin–orbit coupling.", "r²SCAN can give a metal moments that the real one lacks, so the layer's may be false, and so may the bands that it has with them.", "The layer was relaxed with about 14 Å of vacuum between its images, keeping its symmetry, and wasn't tested for distortions or unstable vibrations. Its cell is converged to about 0.3% by its stress, with any steps made between relaxations in fixed cells.", "The space group and the ground state are the bulk crystal's, as are the sizes of the errors in the later notes, though their warnings about the method hold for the layer too."], "caution": "Some of these results are doubtful; see the notes after them.", "values": {"exfoliation_energy_meV_per_Å2": 48.9, "exfoliation_energy_meV_per_atom": 264, "layer_band_gap_eV": 0.0, "layer_states_at_fermi_level_per_eV_per_atom": 0.8, "layer_work_function_eV": 2.76, "layer_magnetic_order": "ferromagnetic", "layer_net_moment_μB_per_formula_unit": 0.11, "layer_thickness_between_outermost_nuclei_Å": 4.33, "layer_strain_when_freed_percent": {"least": -0.3, "greatest": 1.2}, "layer_spacing_in_the_crystal_Å": 6.97, "shortest_contact_between_layers_Å": 4.34}, "structure": {"free_layer": {"layer_group_in_its_standard_setting": "pmmn", "cell": {"a": 4.169, "b": 10.454, "gamma": 90.0}, "columns": ["element", "x", "y", "height_Å"], "atoms": [["Sr", 0.75, 0.25, -2.164], ["Sr", 0.25, 0.5751, -1.381], ["Sr", 0.25, 0.9249, -1.381], ["Sr", 0.75, 0.0751, 1.381], ["Sr", 0.75, 0.4249, 1.381], ["Sr", 0.25, 0.75, 2.164], ["Ni", 0.25, 0.25, -0.095], ["Ni", 0.75, 0.75, 0.095]], "relaxed_in": "r²SCAN+rVV10"}, "bulk_crystal": {"cell": {"a": 4.182, "b": 13.939, "c": 10.335}, "sites": [["Sr", "4c", 0, 0.0913, 0.25], ["Sr", "8f", 0, 0.3519, 0.0733], ["Ni", "4c", 0, 0.7444, 0.25]], "relaxed_in": "r²SCAN+rVV10", "starting_structure": "a calculated one from the Alexandria database"}}, "ground_state": {"method": "r²SCAN+rVV10", "program": "dft", "energy_above_hull_meV_per_atom": 108, "magnetic_order": "none"}, "notes_on_the_results": {"notes": ["Those differ slightly, which adds to the error of any difference between the runs, and can by itself fail a check.", "Unlike the crystal, the free layer has moments, from a start with parallel spins, which alone was tried.", "The shortest contact between the crystal's layers is Sr–Sr, which may be partly a chemical bond, unlike those in the van der Waals crystals of our tests."]}, "run_times": {"this_property": ["r²SCAN+rVV10 single point, 8 runs (8 atoms, 780 k-points): 25 to 62 s each on 16 vCPUs (AMD EPYC), summing to 5.0 min.", "r²SCAN+rVV10 single point (8 atoms, 78 k-points, cell with vacuum): 83 s on 4 vCPUs (AMD EPYC).", "r²SCAN+rVV10 single point, 4 runs (8 atoms, 78 k-points, spin-polarised, cell with vacuum): 93 s to 2.5 min each on 16 vCPUs (AMD EPYC), summing to 7.8 min.", "r²SCAN+rVV10 relaxation in a fixed cell, 8 runs (8 atoms, 78 k-points, spin-polarised, cell with vacuum): from 3.4 min (3 steps) to 5.6 min (5 steps) on 16 vCPUs (AMD EPYC), summing to 36 min.", "r²SCAN+rVV10 single point with band energies, 2 runs (8 atoms, 78 k-points, bands at 90 k-points, spin-polarised, cell with vacuum): 2.5 to 3.1 min each on 16 vCPUs (AMD EPYC).", "Together these used 15 vCPU-hours."]}}